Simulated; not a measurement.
{"property": "migration barrier of a dopant or an impurity", "host": "La2O3", "host_structure": "hexagonal", "guest": "V", "defect": "interstitial V", "charge": 2, "unpaired_electrons": 3, "choice_of_charge": "A rough first look in r²SCAN tried the charges +5, +4, +3 and +2. This one was taken as the lowest of those over part of the gap. It needn't be the stable one at a given Fermi level.", "definition": "The highest point of the lowest path that was found on which the guest can travel without end in at least one direction, counted from the defect's lowest form (a form is a relaxed local minimum), at a fixed charge and spin. As for diffusion in equilibrium, the path needn't pass through that form, though a guest that starts there has to get out of it first. The guest may take a host atom's site while that atom stays beside it (within 3.3 Å for the lowest form, unless the path has a lower one, and about 4.7 Å on the way, or 0.3 Å more in the larger cell). It leaves out the energy to form the defect, and any trapping at others.", "method": "Plane-wave PAW DFT in our DFT code, on the host's r²SCAN lattice, with the supercell fixed and all atoms free. Forms were relaxed from many starts and joined by climbing-image elastic bands, in r²SCAN at 420 eV, in 90 sites with one mean-value k-point. The search then went on from its low forms and hops in 240 sites with the Γ point. In all it took 148 relaxations and 86 bands in r²SCAN. r²SCAN's barrier is from single points on the deciding structures, at 520 eV with one mean-value k-point. HSE06's adds to each of those the change from r²SCAN to HSE06 in the 90-site cell, where both relaxed the forms and the bands. HSE06 had no search of its own. The number of unpaired electrons was held, and a path on which it changes could be lower. A charged cell has a uniform background, and no correction, which would nearly cancel in a barrier. There is no zero-point, thermal, spin–orbit or added dispersion term.", "known_errors": "Against measured barriers of interstitials, r²SCAN missed 13 in covalent semiconductors, mostly silicon, by 0.11 eV on average (at worst 0.75 too low); 5 of H, Li and He in TiO₂, SnO₂ and In₂O₃ by 0.42 eV on average (at worst 1.15 too low); and 10 loosely measured ones, most in nitrides, by 0.43 eV on average (at worst 1.15 too low). HSE06 did about as well. None was of a halogen or in HfO₂, ZrO₂ or Al₂O₃, and a measured barrier can include trapping or be along a harder direction. The search can miss a lower form or path. A second one, with other random starts and twice the effort, moved 3 of 97 barriers by over 0.1 eV. VASP, on the same structures, came within 0.02 eV of 18 r²SCAN barriers of closed-shell defects in hosts with a gap, on average, and 0.11 at worst.", "doubts": ["Some of these results are doubtful; see the notes after them."], "migration_barrier_eV": {"r2SCAN": 1.83, "HSE06": 1.76}, "r2SCAN_barrier_is_for_travel": "within the (0 0 1) plane", "directions": {"about": "These are r²SCAN's as relaxed, and those by extent count from form A. Directions and planes are in the conventional cell, and stand for their equivalents, which together may span more dimensions than one path does. All but the lowest had a lighter search, and so are upper bounds.", "r2SCAN_barriers_by_extent_of_travel_eV": {"within the (0 0 1) plane": 1.83, "in all three dimensions": 2.9}}, "path": {"about": "Structures and energies here are r²SCAN's as relaxed, before the final single points, and energies count from form A. A letter stands for all of a form's copies by symmetry, and a hop may be taken either way. Up to five of the lowest forms are listed, with those on the path. Other atoms than those named may lie well off their sites.", "forms": {"A": {"r2SCAN_energy_eV": 0.0, "is": "V between the sites. Nearest to the guest are 6 O at 2.20 Å."}, "B": {"r2SCAN_energy_eV": 1.65, "is": "V 0.9 Å from a site of O, with a displaced O atom 1.9 Å from it. Nearest to the guest are 4 O at 1.93 to 1.97 Å."}, "C": {"r2SCAN_energy_eV": 1.85, "is": "V between the sites. Nearest to the guest are 4 O at 1.98 to 2.01 Å."}, "D": {"r2SCAN_energy_eV": 2.22, "is": "V between the sites, with a displaced La atom 2.9 Å from it. Nearest to the guest are 6 O at 2.10 to 2.33 Å."}, "E": {"r2SCAN_energy_eV": 2.32, "is": "V between the sites, with a displaced La atom 3.0 Å from it. Nearest to the guest are 3 O at 2.02 to 2.04 Å and 2 O at 2.24 to 2.37 Å."}}, "hops": [{"hop": 1, "between": ["A", "A"], "largest_moves": "V by 3.9 Å", "r2SCAN_energies_along_it_eV": [0.0, 0.18, 0.93, 1.6, 1.68, 1.83, 1.8, 1.63, 1.21, 0.29, 0.0], "is_the_highest": true, "its_moments_or_occupations_change_on_the_way": true}], "a_sequence_of_hops_that_repeats": [1], "at_the_highest_saddle": "Nearest to the guest are 3 O at 1.90 Å and 1 O at 2.14 Å."}, "other_spins_with_energies_over_this_lowest_form": [{"unpaired_electrons": 1, "lowest_form_eV": {"r2SCAN_in_the_smaller_cell": 0.74}, "top_of_its_path_eV": {"r2SCAN_in_the_smaller_cell": 2.03}}], "r2SCAN_as_relaxed_by_sites_in_the_supercell_eV": {"90": 1.7, "240": 1.83}, "structures": {"about": "The cells are the host's r²SCAN ones. The atoms are those within 4.5 Å of the guest, in Å from it, as r²SCAN relaxed them. The saddle needn't lie beside the lowest form.", "space_group": "P-3m1 (164)", "conventional_cell_ang": [[3.936, 0.0, 0.0], [-1.968, 3.408, 0.0], [0.0, 0.0, 6.124]], "supercell_ang": [[15.743, 0.0, 0.0], [-7.872, 13.634, 0.0], [0.0, 0.0, 18.372]], "lowest_form": ["V 0.00 0.00 0.00", "O -1.74 1.00 -0.90", "O -1.74 -1.00 0.90", "O 1.74 1.00 -0.90", "O 0.00 2.01 0.90", "O 0.00 -2.01 -0.90", "O 1.74 -1.00 0.90", "La -2.07 1.20 1.75", "La -2.07 -1.20 -1.76", "La 0.00 2.39 -1.75", "La 0.00 -2.40 1.75", "La 2.08 1.20 1.75", "La 2.07 -1.20 -1.75", "O 0.00 0.00 3.30", "O 0.00 0.00 -3.30"], "highest_saddle": ["V 0.00 0.00 0.00", "O -1.61 -0.65 -0.77", "O 1.61 -0.65 -0.76", "O 0.00 0.30 1.88", "O 0.00 2.00 -0.76", "La 0.00 0.35 -2.58", "La -2.12 -1.01 1.83", "La 2.12 -1.01 1.83", "La 0.00 2.68 1.72", "O 0.00 -2.05 -3.15", "O -2.02 -3.13 0.88", "O 2.02 -3.13 0.88", "O 0.00 -2.34 3.15", "La -1.94 -3.10 -1.54", "La 1.94 -3.10 -1.54", "O -3.90 0.18 0.89", "O 3.90 0.18 0.89", "O -2.03 1.46 -3.16", "O 2.03 1.46 -3.15", "O -2.24 1.55 3.16", "O 2.24 1.55 3.16", "La -3.88 0.25 -1.53", "La 3.88 0.25 -1.53", "O 1.92 3.66 0.86", "O -1.92 3.66 0.86", "O 0.00 -4.26 -0.90", "La -1.94 3.59 -1.55", "La 1.94 3.59 -1.55"]}, "notes_on_the_results": {"doubts": ["The lowest form's or the saddle's largest moves, in the smaller cell and then in HSE06, add up to over 0.8 Å, so HSE06's value is less sure."]}, "warnings_in_any_run_including_those_set_aside": {"cutoff_below_recommended": "The cutoff of 420 eV is below the recommended 500 eV.", "changed_orbitals": "An atom's p, d or f electrons moved to other orbitals or atoms between two SCF runs.", "changed_spin": "The magnetic moment of an atom or the cell changed by 1.2 Bohr magnetons between two SCF runs.", "neb_electronic_states": "The barrier may be based on energies from two different electronic states.", "barrier_in_doubt": "Irregular forces or failed SCFs left it unclear whether the highest-energy image is a first-order saddle point.", "neb_end_point": "The last end point is at least 1.637 eV higher than another geometry on the same side of the energy maximum, so the barrier from this end point is underestimated."}, "run_times": ["a first look at one charge, with several r²SCAN relaxations side by side, in our DFT code (91 atoms): 1,021 s on 16 vCPUs (AMD EPYC).", "a stretch of the search, which is many r²SCAN relaxations and elastic bands, in our DFT code, 13 runs (91 to 241 atoms): 1,237 to 9,970 s each on 16 vCPUs (AMD EPYC, Intel Xeon).", "r²SCAN single point, in our DFT code, 6 runs (91 atoms): 28 to 69 s each on 16 vCPUs (AMD EPYC, Intel Xeon).", "a stretch of the search, which is many r²SCAN relaxations and elastic bands, in our DFT code, 4 runs (91 to 241 atoms): 3,244 to 8,852 s each on 32 vCPUs (AMD EPYC, Intel Xeon).", "r²SCAN single point, at the higher cutoff and on the finer mesh, in our DFT code, 2 runs (241 atoms): 251 to 306 s each on 16 vCPUs (AMD EPYC).", "relaxations in r²SCAN and then in HSE06, in our DFT code (91 atoms): 283 s on 16 vCPUs (AMD EPYC).", "elastic bands in r²SCAN and then in HSE06, with their ends' relaxations, in our DFT code (91 atoms): 2,058 s on 16 vCPUs (AMD EPYC).", "elastic bands in r²SCAN and then in HSE06, with their ends' relaxations, in our DFT code (91 atoms): 3,280 s on 32 vCPUs (AMD EPYC).", "HSE06 single point, in our DFT code (91 atoms): 327 s on 16 vCPUs (AMD EPYC)."]}